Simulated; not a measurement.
{"formula": "AgAlSnTe4", "space_group": "I-4", "property": "second-order optical susceptibility", "method": {"name": "r²SCAN perturbation theory to third order, for the electrons at low frequency with the ions held, on the structure from r²SCAN+rVV10", "program": "The DFT code, with our own scripts for the figures over directions", "known_error": "In our tests on CdTe, ZnGeP₂, GaAs and ZnO, whose gaps in r²SCAN are under 1.5 eV, the largest entries were 1.2, 1.2, 1.35 and 3.2 times those measured with infrared light (ZnO's by Zu et al., arXiv:2304.14532), and a smaller entry was far rougher."}, "notes": ["The response has local fields but no excitons, and keeps r²SCAN's own gap, which is about 0.8 eV on its k-mesh, though a mesh can miss the band edges.", "d is half of χ⁽²⁾, in Voigt's notation with x, y and z along a, b and c. Symmetry, and Kleinman's at low frequency, gives the entries that aren't listed, and all change sign in the inverted crystal.", "A powder's d is Kurtz and Perry's root mean square over orientations, which ignores phase matching. The largest d is a size, without its sign.", "The values leave out spin–orbit coupling.", "The remaining notes are on the crystal's structure and ground state.", "r²SCAN+rVV10 puts Cu's and Ag's filled d levels too high, so such a compound's gap is typically 0.6 to 1.1 eV too narrow, and can close.", "With spin–orbit coupling a gap in r²SCAN+rVV10 is usually too narrow, so it needn't be nearer the real one than the gap without."], "values": {"powder_d_pm_per_V": 131, "largest_d_with_pump_and_harmonic_polarised_alike_pm_per_V": 179, "light_polarised_for_that_d": "at θ = 55° from z and φ = −38° from x", "d_pm_per_V": {"d14": 150, "d31": -37.2}, "refractive_indices_for_light_polarised": {"across c": 3.089, "along c": 3.129}, "miller_ratio_pm_per_V": 0.204}, "structure": {"cell": {"a": 6.252, "c": 11.812}, "sites": [["Ag", "2a", 0, 0, 0], ["Al", "2c", 0, 0.5, 0.25], ["Sn", "2b", 0, 0, 0.5], ["Te", "8g", 0.2382, 0.2608, 0.6424]], "relaxed_in": "r²SCAN+rVV10", "starting_structure": "a calculated one, made by putting other elements into a structure from the Materials Project or the Crystallography Open Database and relaxing it with the learned potential PET-OMat"}, "ground_state": {"method": "r²SCAN+rVV10", "program": "dft", "energy_above_hull_meV_per_atom": 8, "magnetic_order": "none"}, "notes_on_the_results": {"notes": ["Miller's ratio is the powder's d over the cube of the mean linear susceptibility. The run bounds its own numerical error at 0.05 pm/V in an entry of d."]}, "run_times": {"this_property": ["r²SCAN DFPT Raman tensors and χ⁽²⁾ with their ground state (7 atoms, 4×4×4 k-mesh, 8×8×8 k-mesh for the density and further k-points of its own for the field's response): 10 min on 16 vCPUs (AMD EPYC)."]}}